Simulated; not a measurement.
{"formula": "La2Ir4InGe3", "space_group": "P-4m2", "property": "electric field gradients and quadrupole couplings", "method": {"name": "r²SCAN", "program": "dft", "known_error": "These runs use's own PAW data, which differ from the ground state's."}, "notes": ["The gradients are for atoms at rest. Vzz is the tensor's principal value of largest size. A coupling is the size of eQVzz/h, for the isotope's tabulated quadrupole moment Q (Stone, IAEA, INDC(NDS)-0833, 2021). A site's number counts its element's sites in the structure's order.", "Spin–orbit coupling is left out, which can move the gradients at and beside Ir and In. In our tests it moved some heavy elements' by next to nothing, and Bi's in Bi₂Se₃ by over half."], "caution": "Some of these results are doubtful; see the notes after them.", "values": {"sites": {"La": {"Vzz_1e21_V_per_m2": 7.1, "asymmetry": 0.06, "isotope": "139La", "quadrupole_coupling_size_MHz": 35.4, "highest_NQR_line_MHz": 7.58}, "Ir1": {"Vzz_1e21_V_per_m2": 7.64, "asymmetry": 0.0, "Vzz_axis": "along c", "isotope": "191Ir", "quadrupole_coupling_size_MHz": 151, "highest_NQR_line_MHz": 75.4}, "Ir2": {"Vzz_1e21_V_per_m2": 6.97, "asymmetry": 0.0, "Vzz_axis": "along c", "isotope": "191Ir", "quadrupole_coupling_size_MHz": 138, "highest_NQR_line_MHz": 68.8}, "Ir3": {"Vzz_1e21_V_per_m2": 13.1, "asymmetry": 0.56, "Vzz_axis": "at right angles to c", "isotope": "191Ir", "quadrupole_coupling_size_MHz": 259, "highest_NQR_line_MHz": 136}, "In": {"Vzz_1e21_V_per_m2": -6.87, "asymmetry": 0.0, "isotope": "115In", "quadrupole_coupling_size_MHz": 128, "highest_NQR_line_MHz": 21.4}, "Ge1": {"Vzz_1e21_V_per_m2": -3.67, "asymmetry": 0.0, "isotope": "73Ge", "quadrupole_coupling_size_MHz": 17.4, "highest_NQR_line_MHz": 2.9}, "Ge2": {"Vzz_1e21_V_per_m2": -5.61, "asymmetry": 0.08, "isotope": "73Ge", "quadrupole_coupling_size_MHz": 26.6, "highest_NQR_line_MHz": 4.43}}}, "structure": {"cell": {"a": 4.274, "c": 10.617}, "sites": [["La", "2g", 0, 0.5, 0.2467], ["Ir", "1a", 0, 0, 0], ["Ir", "1b", 0.5, 0.5, 0], ["Ir", "2g", 0, 0.5, 0.6461], ["In", "1c", 0.5, 0.5, 0.5], ["Ge", "1d", 0, 0, 0.5], ["Ge", "2g", 0, 0.5, 0.8763]], "relaxed_in": "r²SCAN", "starting_structure": "a calculated one from the Alexandria database"}, "ground_state": {"method": "r²SCAN", "program": "dft", "energy_above_hull_meV_per_atom": 27, "magnetic_order": "none"}, "notes_on_the_results": {"notes": ["By Löwdin's projections in the DFT code, Ir1's d orbitals hold 8.08 electrons, and dxy + dx²−y² − (dxz + dyz)/2 − dz² is −0.21, with z along the axis of Vzz; Ir2's d orbitals hold 8.08 electrons, and dxy + dx²−y² − (dxz + dyz)/2 − dz² is −0.19, with z along the axis of Vzz; Ir3's d orbitals hold 8.17 electrons, and dxy + dx²−y² − (dxz + dyz)/2 − dz² is −0.05, with z along the axis of Vzz. These counts move charge from anions to cations, so they compare only between sites with like neighbours, and to about 0.03 electron. A positive imbalance makes Vzz more positive, but uneven p orbitals, which aren't counted, often outweigh it.", "The gradient at Ir1, Ir2 and Ir3 is less sure than the known error says.", "At La, In, Ge1 and Ge2, a coarser mesh of k-points may change the gradient by up to a quarter, or by 0.04 × 10²¹ V/m² where it is small."]}, "run_times": {"this_property": ["r²SCAN single point with electric field gradients (10 atoms, 2,000 k-points): 74 s on 4 vCPUs (Intel Xeon).", "r²SCAN single point with electric field gradients on a coarser k-mesh as a check (10 atoms, 968 k-points): 56 s on 4 vCPUs (Intel Xeon).", "r²SCAN single point (10 atoms, 432 k-points): 48 s on 4 vCPUs (AMD EPYC).", "Together these used 12 vCPU-minutes."]}}